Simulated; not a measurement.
{"formula": "BaAg2SiO4", "space_group": "I-42m", "property": "band gap", "method": {"name": "HSE06, without phonons or spin–orbit coupling, but for the values that name the coupling", "program": "dft", "known_error": "In our tests on 80 compounds of Cu or Ag, HSE06 missed the measured gap by 0.35 eV on average, and was usually too narrow."}, "notes": ["Coordinates of k are in the reciprocal axes of the conventional cell."], "structure": {"cell": {"a": 5.828, "c": 6.917}, "sites": [["Ag", "4d", 0, 0.5, 0.25], ["Ba", "2a", 0, 0, 0], ["Si", "2b", 0, 0, 0.5], ["O", "8i", 0.1639, 0.1639, 0.3643]], "relaxed_in": "r²SCAN", "starting_structure": "a calculated one from the Open Quantum Materials Database"}, "values": {"band_gap_eV": 2.07, "gap_type": "indirect", "valence_top_at": "zone-boundary point k = (0, 0, 1)", "conduction_bottom_at": "Γ", "least_direct_gap_eV": 3.19, "least_direct_gap_at": "Γ", "band_gap_with_spin_orbit_eV": 2.06}, "ground_state": {"method": "r²SCAN", "program": "dft", "energy_above_hull_meV_per_atom": 65, "band_gap_eV": 1.07, "magnetic_order": "none"}, "notes_on_the_results": {"notes": ["The gap with spin–orbit coupling is HSE06's, less the 0.01 eV that the coupling takes from the gap in r²SCAN on this structure."]}, "run_times": {"this_property": ["HSE06 single point with band energies (8 atoms, 5×5×5 k-mesh, bands at 2 k-points): 15 s on 16 vCPUs (AMD EPYC).", "r²SCAN+SOC single point with band energies (8 atoms, 72 k-points, with a search for the band edges over many further k-points): 14 s on 16 vCPUs (AMD EPYC).", "Together these used 7.7 vCPU-minutes.", "Of these, the runs added for a study of the band edges with spin–orbit coupling (methods run: r²SCAN+SOC) used 3.7 vCPU-minutes.", "A calculation may also rest on runs that weren't added for it."]}}